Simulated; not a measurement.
{"reaction": "TiCp2Cl2 → TiCpCl2 + Cp", "what": "Loss of Cp from dichlorobis(cyclopentadienyl)titanium as a radical, in the gas", "ligands": {"Cp": "cyclopentadienyl"}, "about": "Each species is calculated as one uncharged molecule in vacuum, in its lowest form found, whatever its form in a real solid, liquid or vapour. Molecules are chosen to fill series, and some have never been made.", "series": ["Loss of Cp from MCp2Cl2 as a radical, in the gas", "Loss of X from TiCl2X2 as a radical, in the gas"], "method": {"program": "The DFT code, in Gaussian basis sets, with all electrons and scalar relativity (X2C).", "structures": "Shapes, conformers and spins were searched with the learned potential OrbMol-v2. The lowest few of each spin were then relaxed in PBE0-D3(BJ), which also gave the harmonic vibrations. That used x2c-TZVPPall on C and H, and the energies' basis on other atoms.", "energies": "Single points on those structures, each with a search for lower electronic states, in x2c-TZVPPall (quadruple zeta from K on) with added diffuse functions, and with no counterpoise correction. Open shells are unrestricted, and so is a singlet where that lowers it. Each species has the spin that is lowest in ωB97M-V, which is the main method. ωB97M(2) is a double hybrid. Its second-order term can fail badly for a partly filled d shell, above all in the first row.", "CCSD(T)": "On restricted Hartree–Fock orbitals, in x2c-TZVPPall, plus MP2's change on going to x2c-QZVPPall with added diffuse functions. Hf to Hg instead have cc-pwCVTZ-PP and cc-pwCVQZ-PP, with core potentials. The valence is correlated, with any shells just under it, and the rest is frozen. It isn't extrapolated to a complete basis.", "thermal_terms": "An ideal gas at 1 bar, of rigid rotors with PBE0-D3(BJ)'s unscaled harmonic vibrations. The entropy of modes under about 100 cm⁻¹ is damped by Grimme's formula. Only one conformer counts, so entropies and free energies of floppy molecules are rough. All the methods share these terms, and the spin–orbit shift.", "charges_and_bond_orders": "Intrinsic charges and spin populations come from the DFT code's own form of intrinsic atomic orbitals, and bond orders are Wiberg–Mayer indices in similar orbitals.", "spin_orbit_coupling": "Only degenerate radicals' first-order lowering is counted, from their PBE0 orbitals, or for a free atom from the DFT code's built-in PBE atom."}, "check_against_measurements": "This reaction counts as unchecked, as the check had too few cases like it. On 30 measured transition metals' bond enthalpies (nearly all to F, Cl or methyl, and none of them to Zr or Hf), ωB97M-V is off by a mean of 18 kJ/mol (4.8%), and passes the marks that were set beforehand.", "check_of_the_search": "Of 139 random reactions that were searched again, with 2.5 times the effort and other random starts, 0 of 263 species and 2 of 32 saddles came out over 4 kJ/mol lower. The largest fall in a barrier was 41 kJ/mol (13%). The reaction enthalpies moved by a mean of 0.1 kJ/mol (0.04%). That leaves out 1 whose repeat hadn't ended.", "doubts": ["Some of these results are doubtful; see the notes after them."], "products_less_reactants": {"enthalpy_at_298_K_kJ_per_mol": {"ωB97M-V": 213.8, "PBE0-D3(BJ)": 222.1, "r²SCAN-D4": 233.8, "ωB97M(2)": 266.5, "CCSD(T)": 258.6}, "its_parts_kJ_per_mol": {"ωB97M-V electronic energy": 231.1, "spin–orbit shift": 0.0, "PBE0-D3(BJ) zero-point energy": -22.4, "heating to 298 K": 5.0}, "PBE0-D3(BJ)_entropy_at_298_K_J_per_mol_K": 230, "ωB97M-V_Gibbs_energy_at_1_bar_kJ_per_mol": {"298 K": 145, "500 K": 100}, "D3(BJ)_dispersion's_part_of_PBE0's_value_kJ_per_mol": 30.8}, "the_broken_bond_in_PBE0-D3(BJ)": {"ligand": "Cp", "binds": "by 5 of its 5 possible donor atoms", "distances_Å": {"Ti–C": [2.354, 2.368, 2.379, 2.396, 2.403]}, "sum_of_those_bonds'_orders": 1.38, "ligand's_intrinsic_charge_e": -0.15, "ligand's_Bader_charge_e": -0.31, "electronic_energy_to_part_the_unrelaxed_fragments_kJ_per_mol": 361, "their_relaxation_afterwards_kJ_per_mol": {"the rest": -106, "the ligand": -14}}, "ceilings_on_the_rate": {"method": "A rough ceiling, as no path was searched: the equilibrium constant, times the rate at which the two products would rejoin if every collision of hard spheres 5 Å across did so, and at most kT/h. A barrier to rejoining, a change of spin or the need to line up makes the real rate lower, perhaps by powers of ten. It's the forward rate alone, in the high-pressure limit, so a small molecule at a reactor's pressure can be far slower, and a surface far faster. The rates aren't checked against measurements, and an error of 10 kJ/mol changes one 8-fold at 300 °C. The methods share their entropies, whose error can be tenfold too, and isn't in the spread.", "200 °C": {"log10_of_the_rate_per_s": {"PBE0-D3(BJ)": -2.9, "r²SCAN-D4": -4.1, "ωB97M(2)": -7.8, "CCSD(T)": -6.9}, "spread_across_methods_in_powers_of_ten": 5.8, "in_ωB97M-V": {"set_by": "the products' parting", "ΔH_kJ_per_mol": 213, "log10_of_the_prefactor_of_exp(−ΔH/RT)_per_s": 21.6}}, "300 °C": {"log10_of_the_rate_per_s": {"PBE0-D3(BJ)": 1.3, "r²SCAN-D4": 0.3, "ωB97M(2)": -2.7, "CCSD(T)": -2.0}, "spread_across_methods_in_powers_of_ten": 4.8, "in_ωB97M-V": {"set_by": "the products' parting", "ΔH_kJ_per_mol": 213, "log10_of_the_prefactor_of_exp(−ΔH/RT)_per_s": 21.5}}, "400 °C": {"log10_of_the_rate_per_s": {"PBE0-D3(BJ)": 4.3, "r²SCAN-D4": 3.4, "ωB97M(2)": 0.8, "CCSD(T)": 1.4}, "spread_across_methods_in_powers_of_ten": 4.1, "in_ωB97M-V": {"set_by": "the products' parting", "ΔH_kJ_per_mol": 212, "log10_of_the_prefactor_of_exp(−ΔH/RT)_per_s": 21.4}}}, "species": [{"species": "TiCp2Cl2", "name": "dichlorobis(cyclopentadienyl)titanium", "formula": "C10H10Cl2Ti", "spin": "singlet", "starts_relaxed": {"by the learned potential": 32, "by DFT, until clearly higher": 1}, "in_PBE0-D3(BJ)": {"bonds_to_the_centre": [{"ligand": "Cp", "count": 2, "binds": "by 5 of its 5 possible donor atoms", "distances_Å": {"Ti–C": [2.354, 2.368, 2.379, 2.396, 2.403]}, "sum_of_those_bonds'_orders": 1.38, "ligand's_intrinsic_charge_e": -0.15}, {"ligand": "Cl", "count": 2, "distances_Å": {"Ti–Cl": 2.319}, "bond_order": 0.79, "relaxed_force_constant_N_per_m": 143, "ligand's_intrinsic_charge_e": -0.45}], "angles_degrees": {"Cl–Ti–Cl": [97], "Cl–Ti–Cp": [105, 107], "Cp–Ti–Cp": [131]}, "centre's_charge_e": {"intrinsic": 1.2, "Bader": 1.88}, "dipole_moment_D": 4.92, "highest_filled_level_eV": -6.71, "orbital_gap_eV": 4.3, "zero_point_energy_kJ_per_mol": 457.0, "entropy_at_298_K_J_per_mol_K": 453, "strongest_harmonic_infrared_bands_[cm⁻¹,km/mol]": [[248, 27], [384, 36], [408, 32], [422, 32], [844, 282]], "atoms_Å": "Ti 0.000 0.000 0.000; C -0.469 -0.637 -2.269; C -1.207 0.523 -2.002; C -2.151 0.219 -0.993; C -1.984 -1.125 -0.635; C -0.917 -1.653 -1.403; H 0.352 -0.717 -2.960; H -1.046 1.493 -2.441; H -2.842 0.915 -0.547; H -2.556 -1.659 0.106; H -0.532 -2.659 -1.358; C 1.423 -0.187 1.918; C 0.164 0.208 2.388; C -0.761 -0.807 2.076; C -0.048 -1.864 1.458; C 1.293 -1.474 1.348; H 2.321 0.408 1.931; H -0.072 1.157 2.837; H -1.816 -0.789 2.298; H -0.467 -2.797 1.118; H 2.081 -2.033 0.870; Cl 2.060 0.220 -1.041; Cl -0.360 2.263 0.356"}}, {"species": "TiCpCl2", "name": "dichloro(cyclopentadienyl)titanium", "formula": "C5H5Cl2Ti", "spin": "doublet", "⟨S²⟩_in_ωB97M-V": 0.753, "starts_relaxed": {"by the learned potential": 24, "by DFT, until clearly higher": 1}, "in_PBE0-D3(BJ)": {"bonds_to_the_centre": [{"ligand": "Cp", "count": 1, "binds": "by 5 of its 5 possible donor atoms", "distances_Å": {"Ti–C": [2.317, 2.322, 2.324, 2.352, 2.352]}, "sum_of_those_bonds'_orders": 1.28, "ligand's_intrinsic_charge_e": -0.29}, {"ligand": "Cl", "count": 2, "distances_Å": {"Ti–Cl": 2.23}, "bond_order": 0.9, "relaxed_force_constant_N_per_m": 213, "ligand's_intrinsic_charge_e": -0.44}], "angles_degrees": {"Cl–Ti–Cl": [115], "Cl–Ti–Cp": [121, 124]}, "centre's_charge_e": {"intrinsic": 1.17, "Bader": 1.74}, "centre's_intrinsic_spin_population": 1.06, "dipole_moment_D": 3.64, "highest_filled_level_eV": -6.6, "orbital_gap_eV": 4.13, "zero_point_energy_kJ_per_mol": 229.3, "entropy_at_298_K_J_per_mol_K": 398, "strongest_harmonic_infrared_bands_[cm⁻¹,km/mol]": [[456, 199], [832, 131], [845, 10], [1043, 29], [1482, 7]], "atoms_Å": "Ti 0.000 0.000 0.000; C 0.462 2.059 0.969; C 0.395 2.279 -0.424; C 1.434 1.552 -1.033; C 2.151 0.877 -0.021; C 1.559 1.204 1.220; H -0.207 2.469 1.711; H -0.357 2.857 -0.939; H 1.614 1.478 -2.095; H 2.999 0.226 -0.168; H 1.856 0.822 2.183; Cl -0.162 -1.568 1.577; Cl -1.286 -0.317 -1.796"}}, {"species": "Cp", "name": "cyclopentadienyl radical", "formula": "C5H5", "smiles": "[CH]1C=CC=C1", "spin": "doublet", "⟨S²⟩_in_ωB97M-V": 0.767}], "notes_on_the_results": {"doubts": ["ωB97M-V's reaction energy is 45 kJ/mol below CCSD(T)'s 276 (both electronic), so the main value is unsure."]}, "run_times": ["search over shapes, conformers and spins, with the learned potential OrbMol-v2, 3 runs (10 to 23 atoms): 20 to 117 s each on 4 vCPUs (AMD EPYC).", "PBE0-D3(BJ) relaxations and vibrations, in the DFT code (23 atoms): 226 s on 16 vCPUs (AMD EPYC).", "single points in four functionals, with PBE0's charges and bond orders, in the DFT code (23 atoms): 112 s on 16 vCPUs (AMD EPYC).", "PBE0-D3(BJ) relaxations and vibrations, in the DFT code (13 atoms): 254 s on 8 vCPUs (AMD EPYC).", "single points in four functionals, with PBE0's charges and bond orders, in the DFT code (13 atoms): 253 s on 8 vCPUs (AMD EPYC).", "PBE0-D3(BJ) relaxations and vibrations, in the DFT code (10 atoms): 28 s on 4 vCPUs (AMD EPYC).", "single points in four functionals, with PBE0's charges and bond orders, in the DFT code (10 atoms): 54 s on 4 vCPUs (AMD EPYC).", "CCSD(T) in a triple-zeta basis, and MP2 in a quadruple-zeta one, in the DFT code (23 atoms): 41 s on one H200.", "CCSD(T) in a triple-zeta basis, and MP2 in a quadruple-zeta one, in the DFT code, in which at least one calculation stopped for want of memory (13 atoms): 278 s on 16 vCPUs (AMD EPYC).", "CCSD(T) in a triple-zeta basis, and MP2 in a quadruple-zeta one, in the DFT code (13 atoms): 949 s on 32 vCPUs (AMD EPYC).", "CCSD(T) in a triple-zeta basis, and MP2 in a quadruple-zeta one, in the DFT code (10 atoms): 66 s on 8 vCPUs (AMD EPYC).", "PBE0-D3(BJ) single points of the two unrelaxed fragments, in the DFT code (13 atoms): 19 s on 8 vCPUs (AMD EPYC)."]}